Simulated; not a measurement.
{"formula": "CoPdAs", "space_group": "P4/nmm", "property": "band gap", "method": {"name": "HSE06, without phonons or spin–orbit coupling", "program": "dft", "known_error": "In our tests HSE06 closed several narrow gaps, of up to 0.3 eV, and an optical one of 0.75 eV. A zero can also be false where the real crystal has a lower symmetry."}, "caution": "The crystal's structure or ground state is in some doubt; see the notes after the results.", "structure": {"origin_choice": 2, "cell": {"a": 3.682, "c": 6.063}, "sites": [["Co", "2a", 0.75, 0.25, 0], ["Pd", "2c", 0.25, 0.25, 0.3675], ["As", "2c", 0.25, 0.25, 0.7713]], "relaxed_in": "r²SCAN", "starting_structure": "a calculated one from the Open Quantum Materials Database"}, "values": {"band_gap_eV": 0.0}, "ground_state": {"method": "r²SCAN", "program": "dft", "energy_above_hull_meV_per_atom": 0, "band_gap_eV": 0.0, "magnetic_order": "none"}, "notes_on_the_results": {"notes": ["The remaining notes are on the crystal's structure and ground state.", "Learned potentials relaxed some other structures of this formula and put them higher, and DFT didn't calculate them, so one may still be lower."]}, "run_times": {"this_property": ["HSE06 single point with band energies (6 atoms, 216 k-points, bands at 7 k-points): 20 s on 16 vCPUs (AMD EPYC)."]}}